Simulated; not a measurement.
{"series": "The residual resistivity of W2N (fcc metal with ordered N in half of its octahedral holes) with vacancies on sites of W", "what_changes": "their number", "about": "These values are gathered from the members' own records, and the series may have further members that aren't given here. A pair of members is compared in the methods that have both. The methods disagree on it if two put it in opposite orders, each by more than any stated margin, and it's otherwise too close to tell if one is within that margin. Signs are counted likewise. A percentage is null where the mean size is within the margin. Agreement between methods doesn't show that they're right.", "quantities": [{"quantity": "the residual resistivity, in µΩ·cm", "methods_and_checks": ["The Kubo–Greenwood formula on plane-wave DFT in VASP, with our own extrapolation from an added scattering rate η to none, in three random supercells of about 200 sites, with their atoms at rest after relaxations by a learned potential and then PBEsol. The cells' scatter leaves a value unsure by several per cent or more, in all the methods alike, so close members' order is unsure. We didn't calculate whether a crystal would hold so much disorder. We compared about 680 of our results with about 3 defects for each 100 sites, in PBEsol, with the dilute limit by another method and program, which they needn't match exactly. In hosts with ample carriers, about 530 defects with no spin gave a median of 0.99 times that limit, with four fifths between 0.78 and 1.22 times, and all between 0.3 and 2.5. Another 70 weak scatterers, whose limit is under 5 µΩ·cm, gave 0.8 to 2.3 times, and 34 that were run with spin 0.2 to 1.9. In semimetals and other hosts with few carriers, 46 gave 0.1 to 3.3 times. That leaves out the cases that we call unresolved and ten whose guests lay in another place, and no larger amount was compared. The functionals share these errors, so their spread is no bound on them. This method narrowly passed its lab check on crystals. r²SCAN (or PBEsol, for three with moments) was off by a factor of 1.32 on average, where our limit for passing is 1.35, against the measured residual resistivities of 21 crystals with 2 to 26% of vacancies or solutes. It gave 0.6 to 1.3 times the measured value, but 3.5 times for one nitride whose perfect crystal is unstable. It put in the right order all ten pairs that differ only in amount, and whose measured values differ by over 20%. None had interstitials or exchanged atoms, and none was of NiAl, TiN, Ru, Mo, Rh or Ir."], "members": [{"member": "3.1 for each 100 of all its sites, which is 5% of its W sites", "note": "In our other runs this crystal has imaginary harmonic phonons in PBEsol, though those hadn't converged with their meshes, and the perfect supercell's atoms moved little here. ", "r²SCAN": 83.3, "PBEsol": 80.9, "LDA": 80.8}, {"member": "6.2 for each 100 of all its sites, which is 9% of its W sites", "note": "In our other runs this crystal has imaginary harmonic phonons in PBEsol, though those hadn't converged with their meshes, and the perfect supercell's atoms moved little here. ", "r²SCAN": 137.0, "PBEsol": 130.0, "LDA": 130.0}, {"member": "12.0 for each 100 of all its sites, which is 18% of its W sites", "note": "In our other runs this crystal has imaginary harmonic phonons in PBEsol, though those hadn't converged with their meshes, and the perfect supercell's atoms moved little here. ", "r²SCAN": 201.0, "PBEsol": 189.0, "LDA": 188.0}], "agreement": {"margin": 2.0, "all methods": {"on_each_member's_sign": {"agree": 3, "disagree": 0}, "on_each_pair's_order": {"agree": 3, "disagree": 0}}, "PBEsol against r²SCAN": {"on_each_member's_sign": {"agree": 3, "disagree": 0}, "on_each_pair's_order": {"agree": 3, "disagree": 0}, "mean_difference": -7.13, "mean_absolute_difference_as_percent_of_the_mean_size": 5.1, "mean_absolute_difference_in_changes_between_members_as_percent_of_their_mean_size": 8.2}, "LDA against r²SCAN": {"on_each_member's_sign": {"agree": 3, "disagree": 0}, "on_each_pair's_order": {"agree": 3, "disagree": 0}, "mean_difference": -7.5, "mean_absolute_difference_as_percent_of_the_mean_size": 5.3, "mean_absolute_difference_in_changes_between_members_as_percent_of_their_mean_size": 8.9}}}]}